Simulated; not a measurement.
{"title": "Selective deposition: a molecule's loss from a full layer of Hacac [acetylacetone (enol)] on amorphous HfO₂ with 6.7 OH per nm², by heat", "notation": "A star marks what is bound to the surface. Where an atom or a bond is called the face's, it may be the layer's.", "scope": "Only a few sorts of loss were searched, and “the by-product” is whatever leaves the layer. The molecule's going back as it came isn't among them. A step that takes a proton of the face's was tried only for a molecule with one nearby. No other isomer of what leaves was searched.", "series": [{"series": "Selective deposition: a molecule's loss from a layer of Hacac [acetylacetone (enol)] on each surface, by heat", "what_changes": "the surface"}, {"series": "Selective deposition: a molecule's loss from a layer of each inhibitor on amorphous HfO₂ with 6.7 OH per nm², by heat", "what_changes": "the inhibitor"}], "method": {"slab": "The slab was cut from a glass that the learned potential PET-MAD-S 1.6 quenched from the melt, and that r²SCAN+rVV10 relaxed to zero stress. Its lower part is held, and carries three split water molecules. That potential placed the water, and annealed the slab, and r²SCAN+rVV10 then chose among several forms. It carries a layer of C₅H₇O₂ from Hacac, held by O–Hf bonds, in place of some of the face's OH (Hacac + OH* → C₅H₇O₂* + H₂O), with 4 in the cell, or 3.3 per nm². Learned potentials proposed that packing, and it's full by our own criterion. For each sort of loss up to three molecules were tried, from the half that the potential finds better held (or the nearest pairs, for a disulfide), and the easiest is given. A weaker one may go sooner, and the last ones later. For this record DFT relaxed all but the 49 held atoms of the slab's 153 (Hf₂₈C₂₀H₃₈O₆₇), in a periodic cell of 11.05 by 10.82 Å at 92° (1.19 nm²) that is 32.5 Å high.", "dft": "Plane-wave PAW DFT, with a cutoff of 540 eV (around which the plane waves fade out), the Γ point alone, Gaussian smearing of 0.01 eV and a dipole correction. Each gas is one molecule in a box, at the same cutoff. Structures were converged on r²SCAN+rVV10's own forces, to 0.03 eV/Å unless a doubt says otherwise, by our optimiser, in which a learned potential only chooses the next point. Each energy is then a single point with a search for lower electronic states, magnetic ones included. The values in HSE06-D3(BJ), optB88-vdW, rev-vdW-DF2 and ωB97M-V are such single points on r²SCAN+rVV10's structures, and not those methods' own minima or saddles.", "search_for_reactions": "The sorts of reaction were chosen by rule, from the molecule's groups and the face's sites. Each was searched with the potential PET-MAD (PET-MAD-S 1.6, learned from r²SCAN without spin), with D3(BJ) added, from many conformers at a few sites of each kind, by climbing from half-made bonds and by driving them. DFT followed the likeliest paths of the likeliest sorts, going by their tops and by how firmly their products are held. A product is its own path's, and a lower one may lie at another site. A saddle has a negative curvature in DFT, and was followed down on both sides. No barrier was searched for between the layer and a path's own start. A lower path, or another reaction altogether, may exist.", "warnings": "The optimiser's points go through the program's interface for dynamics, which can warn of a trajectory's energy whenever the search jumps to an unrelated structure. A real change of electronic state at a given structure shows against its single point, and is then listed as a doubt.", "states": "All of these are r²SCAN+rVV10's, unless a key names another method. An atom's number is its place in the cell, and a bonded neighbour is any atom within about 1.3 times the sum of the covalent radii, which at a saddle can be a mere contact. Energies count from the surface before the step, with any arriving gas far away. An imaginary wavenumber is from DFT's curvature along a direction that the optimiser's model gave, so its size is a lower limit. A slab's gap and edges are those of the whole thin slab at its k-points, surface states and underside included, so they aren't the material's own. Where a molecule has no bound empty level, its LUMO is a state of its box. The dipole is the whole cell's, and is positive where its positive end is on top. Lists of vibrations hold the other atoms still, and so can give a smaller imaginary one. Positions are those of the molecule and the atoms that hold it, with the vacuum along +z."}, "known_errors": ["This method's transition states missed our check against measurements: r²SCAN+rVV10 put 18 of 19, mostly of small molecules on silicon and metals, lower against the gas than experiments do, and was off by 0.38 eV on average (76% of their mean size, or 3.7 decades in a rate at 250 °C), and rev-vdW-DF2 by 0.30 eV (59%). A second check judged r²SCAN+rVV10's mean errors by pass marks that we fixed beforehand. Its measurements are mostly of small molecules, and its desorptions mostly of weakly bound ones, near 200 K. The 55 free-energy barriers to desorption from metals were 22% off, mostly too high, which passes, but is no better than guessing one value for all (rev-vdW-DF2 was 30% off, mostly too low, and misses). Without Au and Ag r²SCAN+rVV10's error is 32%, which would miss. The 31 on bare oxides and graphite were 18% off, which passes (rev-vdW-DF2 was 29% off, and misses). The 20 prefactors of desorption were 1.5 decades off, mostly too high, which only just passes, but is no better than guessing one value for all. The 16 free-energy barriers to a first reaction on metals were 26% off, mostly too low, which misses (rev-vdW-DF2 was 26% off, mostly too low, and misses). The 14 free-energy barriers to a layer's decomposition on metals were 51% off, mostly too high, which misses, and is no better than guessing one value for all (rev-vdW-DF2 was 50% off, and misses). The worst was four times too high, in a perfect layer that left its fragments no free site, and 3 more layers gave no value. The 10 chances that a precursor reacts at a collision were 4.2 decades off, too high in 8, which misses, and is no better than guessing one value for all (rev-vdW-DF2 was 4.0 decades off, too high in 8, and misses). About half of those references are our estimates from the dose that saturates a face, whereas the calculation is for its best site. The 12 chances that H₂ or CH₄ reacts at a collision with a metal were 1.6 decades off, too high in 12, which passes (rev-vdW-DF2 was 1.0 decades off, too high in 10, and passes). The 43 full layers' densities were 27% off, which misses. On metals the outcome was right for 42 of 43 molecules that react on heating, and 18 of 27 that leave whole, which misses. Another 5 of its slowest cases hadn't ended. No rate was checked for a precursor of Mo, Ru or Hf, on a native oxide, or for any precursor on a layer.", "Outside the rates, energies are electronic ones, extrapolated to no smearing, with no zero-point, thermal or entropy terms and no spin–orbit coupling. They hold for this slab and coverage, and the slab's size wasn't varied for this case.", "The layer is one small, perfect patch, and its neighbours' rearranging adds noise to every energy. A molecule beside a gap, a step or an earlier loss may go much sooner. One that has made further bonds to the face or to its neighbours, which this layer leaves out, may go much later.", "These are calculated steps on ideal slabs, and no forecast of whether or where a film grows, even where the methods agree. A rule that we built on such steps called 22 of 50 published cases of selective deposition rightly (44%), where always saying “no selectivity” gets 25."], "doubts": ["This is one patch of 1.2 nm² of one glass, whose sites differ from each other and from other patches'.", "Some of these results are doubtful; see the notes after them."], "reactions": [{"sort": "leaving with a proton of the face's", "equation": "C₅H₇O₂* + H* → Hacac", "reacting_bonds": {"where_the_path's_search_began": "with the proton of an OH bonded to three Hf, for the first molecule that was tried", "bonds_to_form": ["H95–O132"], "bonds_to_break": ["O94–H95"], "bonds_free_to_break_or_stay": ["O128–Hf64", "O128–Hf74", "O132–Hf74"]}, "outcome": "One saddle was found on the path.", "values": [{"quantity": "energy of the highest saddle, from the surface before it", "eV": {"r²SCAN+rVV10": 1.56, "HSE06-D3(BJ)": 1.54, "optB88-vdW": 1.41, "rev-vdW-DF2": 1.36, "ωB97M-V": 1.68}, "agreement": "The slab's 5 methods with dispersion agree on the sign, and span 0.32 eV, or 21% of r²SCAN+rVV10's value."}, {"quantity": "reaction energy with all the products on the surface, from the surface before it", "eV": {"r²SCAN+rVV10": 1.14, "HSE06-D3(BJ)": 1.09, "optB88-vdW": 0.94, "rev-vdW-DF2": 0.89, "ωB97M-V": 1.26}, "agreement": "The slab's 5 methods with dispersion agree on the sign, and span 0.37 eV, or 32% of r²SCAN+rVV10's value."}, {"quantity": "reaction energy with the by-product in the gas, from the surface before it"}, {"quantity": "desorption energy of the by-product, which includes the surface's relaxation afterwards, with no barrier searched for", "eV": {"HSE06-D3(BJ)": 1.56, "optB88-vdW": 1.67, "rev-vdW-DF2": 1.37, "ωB97M-V": 1.73}}], "states": [{"state": "the path's start", "is": "a minimum", "energy_eV": 0.0, "lengths_Å": {"H95–O132": 2.89, "O94–H95": 0.97, "O128–Hf64": 2.41, "O128–Hf74": 2.39, "O132–Hf74": 2.21}}, {"state": "the saddle", "is": "a saddle", "energy_eV": 1.56, "lengths_Å": {"H95–O132": 1.0, "O94–H95": 1.83, "O128–Hf64": 3.44, "O128–Hf74": 2.23, "O132–Hf74": 3.56}, "angles_deg": {"O94–H95–O132": 164, "Hf74–O132–H95": 35}, "imaginary_wavenumber_per_cm": 49, "bonded_neighbours_Å": {"Hf64": "O57 2.04, O58 2.04, O46 2.11, O75 2.17, O68 2.18, O81 2.22", "Hf74": "O51 1.92, O66 2.00, O58 2.08, O72 2.17, O128 2.23, O94 2.24", "O94": "Hf55 2.10, Hf78 2.13, Hf74 2.24", "H95": "O132 1.00", "O128": "C127 1.26, Hf74 2.23", "O132": "H95 1.00, C130 1.31"}, "bader_charges_e": {"Hf64": 2.69, "Hf74": 2.7, "O94": -1.33, "H95": 0.64, "O128": -1.28, "O132": -1.2}, "gap_eV": {"r²SCAN+rVV10": 2.14, "HSE06-D3(BJ)": 3.15}, "dipole_e_Å": 1.6}, {"state": "the path's end", "is": "a minimum", "energy_eV": 1.14, "lengths_Å": {"H95–O132": 1.02, "O94–H95": 3.04, "O128–Hf64": 3.9, "O128–Hf74": 2.14, "O132–Hf74": 3.96}, "bonded_neighbours_Å": {"Hf64": "O57 2.03, O58 2.04, O46 2.12, O68 2.17, O75 2.18, O81 2.19", "Hf74": "O51 1.93, O66 1.98, O58 2.06, O128 2.14, O72 2.23, O94 2.25", "O94": "Hf55 2.04, Hf78 2.07, Hf74 2.25", "H95": "O132 1.02", "O128": "C127 1.26, Hf74 2.14", "O132": "H95 1.02, C130 1.31"}, "bader_charges_e": {"Hf64": 2.68, "Hf74": 2.69, "O94": -1.32, "H95": 0.66, "O128": -1.28, "O132": -1.23}, "gap_eV": {"r²SCAN+rVV10": 2.14, "HSE06-D3(BJ)": 3.14}, "dipole_e_Å": 1.52}, {"state": "the surface after the step", "is": "a minimum", "bonded_neighbours_Å": {"Hf64": "O57 2.03, O58 2.04, O46 2.13, O75 2.16, O81 2.18, O68 2.19", "Hf74": "O51 1.93, O66 1.97, O58 2.08, O94 2.15, O72 2.17, O146 2.43", "O94": "Hf78 2.12, Hf55 2.12, Hf74 2.15"}, "bader_charges_e": {"Hf64": 2.68, "Hf74": 2.67, "O94": -1.33}, "gap_eV": {"r²SCAN+rVV10": 2.67, "HSE06-D3(BJ)": 3.69}, "band_edges_from_the_vacuum_eV": {"r²SCAN+rVV10": {"highest_filled": -4.6, "lowest_empty": -1.93}, "HSE06-D3(BJ)": {"highest_filled": -5.22, "lowest_empty": -1.54}}, "dipole_e_Å": 1.26}, {"state": "the leaving gas", "is": "a molecule of C₅H₈O₂", "lengths_Å": {"H95–O132": 1.03}, "bonded_neighbours_Å": {"H95": "O132 1.03", "O128": "C127 1.25", "O132": "H95 1.03, C130 1.32"}, "bader_charges_e": {"H95": 0.64, "O128": -1.2, "O132": -1.2}, "homo_lumo_gap_eV": {"r²SCAN+rVV10": 4.08, "HSE06-D3(BJ)": 4.96}}], "vibrations_at_its_top": {"method": "r²SCAN+rVV10, harmonic, with imaginary wavenumbers written as negative", "moving_atoms": "C5H8O4", "zero_point_energy_less_the_reactants_eV": -0.03, "wavenumbers_per_cm": [3185, 3143, 3133, 3081, 3079, 3022, 3021, 2980, 1645, 1564, 1491, 1488, 1466, 1456, 1434, 1426, 1383, 1355, 1254, 1198, 1052, 1048, 1037, 1000, 964, 939, 867, 768, 648, 636, 547, 520, 505, 502, 470, 446, 426, 421, 367, 344, 258, 230, 210, 170, 144, 136, 120, 86, 59, 45, -26]}, "positions_Å": {"the saddle": "O46 2.79 10.20 12.59; O51 3.49 13.61 14.47; Hf55 3.71 15.85 17.08; O57 0.41 9.90 13.69; O58 4.04 11.01 14.72; Hf64 2.22 10.09 14.62; O66 6.17 12.72 15.08; O68 3.03 8.11 14.24; O72 5.20 14.39 16.95; Hf74 4.35 12.68 15.92; O75 1.29 11.98 15.15; Hf78 1.62 14.17 15.13; O81 0.99 8.68 15.82; O94 2.80 13.97 16.88; H95 3.61 13.55 18.46; C126 1.30 10.54 18.19; C127 2.55 11.28 18.47; O128 3.37 11.50 17.53; C129 2.79 11.69 19.82; C130 3.60 12.72 20.19; C131 3.98 13.01 21.60; O132 4.09 13.59 19.34; H133 0.74 10.33 19.09; H134 1.46 9.62 17.62; H135 0.70 11.16 17.51; H136 2.25 11.15 20.59; H137 3.68 14.02 21.87; H138 3.55 12.29 22.29; H139 5.07 12.97 21.67"}}], "notes_on_the_results": {"doubts": ["The layer is crowded, in that its weakest molecule gains 0.4 eV less than a lone one in r²SCAN+rVV10. Any one molecule's loss can relieve that, so a fast loss may only thin the layer."]}, "run_times": ["r²SCAN+rVV10 relaxation, with the learned potential PET-MAD choosing the steps, 2 runs (138 to 153 atoms): 89 to 241 s each on 16 vCPUs (AMD EPYC).", "r²SCAN+rVV10 single point, with a search for lower electronic states, 7 runs (138 to 153 atoms): 163 to 340 s each on 16 vCPUs (AMD EPYC).", "search for the step's paths with the learned potential PET-MAD and D3(BJ) (153 atoms): 4,079 s on 32 vCPUs (AMD EPYC).", "r²SCAN+rVV10 search for saddles and their ends in the DFT code, with the learned potential PET-MAD choosing the steps (153 atoms): 1,151 s on 16 vCPUs (AMD EPYC).", "r²SCAN+rVV10 relaxation of a molecule in the DFT code, with the learned potential PET-MAD choosing the steps (15 atoms): 47 s on 8 vCPUs (Intel Xeon).", "r²SCAN+rVV10 single point of a molecule in the DFT code, with a search for lower electronic states (15 atoms): 62 s on 8 vCPUs (Intel Xeon).", "rev-vdW-DF2 single point of a molecule in the DFT code, with a search for lower electronic states (15 atoms): 31 s on 8 vCPUs (AMD EPYC).", "optB88-vdW single point of a molecule in the DFT code, with a search for lower electronic states (15 atoms): 36 s on 8 vCPUs (AMD EPYC).", "HSE06-D3(BJ) single point of a molecule in the DFT code, with a search for lower electronic states (15 atoms): 45 s on 8 vCPUs (AMD EPYC).", "ωB97M-V single point of a molecule in the DFT code, with a search for lower electronic states (15 atoms): 114 s on 8 vCPUs (AMD EPYC).", "rev-vdW-DF2 single point, with a search for lower electronic states (153 atoms): 65 s on 16 vCPUs (AMD EPYC).", "optB88-vdW single point, with a search for lower electronic states (153 atoms): 68 s on 16 vCPUs (AMD EPYC).", "HSE06-D3(BJ) single point, with a search for lower electronic states (153 atoms): 21 s on one H200.", "ωB97M-V single point, with a search for lower electronic states (153 atoms): 54 s on one H200.", "rev-vdW-DF2 single points on 3 structures in the DFT code, with a search for lower electronic states (153 atoms): 218 s on 16 vCPUs (AMD EPYC).", "optB88-vdW single points on 3 structures in the DFT code, with a search for lower electronic states (153 atoms): 226 s on 16 vCPUs (AMD EPYC).", "HSE06-D3(BJ) single points on 3 structures in the DFT code, with a search for lower electronic states (153 atoms): 68 s on one H200.", "ωB97M-V single points on 3 structures in the DFT code, with a search for lower electronic states (153 atoms): 150 s on one H200.", "r²SCAN+rVV10 force constants by finite differences in the DFT code, 11 runs (138 to 153 atoms): 117 to 1,169 s each on 16 vCPUs (AMD EPYC, Intel Xeon).", "r²SCAN+rVV10 force constants by finite differences in the DFT code (15 atoms): 669 s on 8 vCPUs (AMD EPYC)."]}